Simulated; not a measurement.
{"formula": "CsMnAs", "space_group": "P4/nmm", "property": "lattice thermal conductivity", "of": {"temperature_K": 300}, "method": {"name": "the phonons' Boltzmann equation with three-phonon, four-phonon and isotope scattering but none by spins, and wave-like tunnelling between branches, on forces from r²SCAN+rVV10", "program": "The DFT code, phono3py 4.13 and FourPhonon 1.3, with our own scripts for the force constants", "known_error": "In our test of r²SCAN+rVV10 near 300 K on 14 crystals of layers or chains, and none of molecules, it was typically a factor of 1.4 from the measured value, and mostly too high. None of those was a metal or a magnet, or held hydrogen."}, "notes": ["The crystal is taken as perfectly ordered, and any mixing of its elements on one kind of site, as in a solid solution, would usually lower the conductivity, and greatly if their masses differ widely.", "The conductivity is a mean over directions, for the perfect lattice as it is at 0 K, whether or not that survives to this temperature.", "The force constants were fitted to the forces in 54 randomly displaced supercells, with Born charges found by perturbation theory with PBEsol+U, on the crystal as relaxed in that, with a U of 3.9 eV on Mn.", "Across weak bonds the value is the least sure: in three layered crystals, other random supercells moved it by 11 to 24%, and the ratio of the best direction to the worst by up to 37%.", "The forces are those of the antiferromagnetic state that was calculated, at 0 K. Heat that the spins carry is left out, and so is their scattering of phonons. That scattering would lower the lattice's part, above all where the spins are disordered. In our test at 300 K, MnF₂, MnO and MnTe, and NiO and Fe₂O₃ with a U, came out at 0.7 to 1.4 times their measured conductivities, but Cr₂O₃ at 3.4 times.", "The strongest bonds set the cubic forces' share, which says little of a loosely held atom.", "The carriers' medians are weighted by the heat that each mode carries, and that of the free path needn't be the product of the other two. These medians follow whichever modes still carry the heat, so more scattering can raise them.", "The carriers' speed along a direction is only its part that way, and the figures that name no direction are of the mean.", "Branches are counted from the lowest at each wavevector.", "The phonons' mesh has 2,601 wavevectors, and a listed mode's share of the heat is that of all its equivalent wavevectors together. The modes nearest Γ also stand for the longer waves that the mesh misses, so their shares, and those of the lowest frequencies, depend on the mesh.", "Tunnelling between branches is in the conductivity, and is left out of the shares of the heat and of the medians.", "The grains' walls are taken to scatter every phonon. The values by axis within one grain include tunnelling.", "The heat capacity and the diffusivity too are the vibrations' alone.", "Wavevectors q are in the reciprocal axes of the conventional cell.", "The remaining notes are on the crystal's structure and ground state.", "Without a U, the gap in r²SCAN+rVV10 of a compound with moments on an open d shell can be several times too narrow.", "r²SCAN+rVV10 can choose the wrong magnetic order, or give one to a crystal that really has none."], "structure": {"origin_choice": 2, "cell": {"a": 4.388, "c": 8.78}, "sites": [["Cs", "2c", 0.25, 0.25, 0.3536], ["Mn", "2a", 0.75, 0.25, 0], ["As", "2c", 0.25, 0.25, 0.8412]], "relaxed_in": "r²SCAN+rVV10", "starting_structure": "a calculated one from the Materials Project"}, "values": {"conductivity_W_per_m_K": 3.0, "conductivity_by_axis_W_per_m_K": {"a": 3.8, "b": 3.8, "c": 1.3}, "isotopically_pure_conductivity_W_per_m_K": 3.0, "conductivity_in_100_nm_grains_W_per_m_K": 2.2, "conductivity_by_axis_within_one_100_nm_grain_W_per_m_K": {"a": 2.8, "b": 2.8, "c": 0.91}, "frequency_below_which_heat_is_carried_in_100_nm_grains_cm-1": {"50%": 53, "90%": 125}, "percent_of_heat_by_the_lowest_three_branches_in_100_nm_grains": 57, "lattice_thermal_diffusivity_mm2_per_s": 2.1, "isochoric_heat_capacity_MJ_per_m3_K": 1.42, "heat_carriers": {"median_free_path_nm": 21, "median_speed_km_per_s": 1.5, "median_lifetime_ps": 13, "percent_of_heat_capacity_that_carries_half_the_heat": 3.1}, "heat_carriers_along_the_best_direction": {"median_speed_km_per_s": 1.2, "median_lifetime_ps": 13, "percent_of_heat_capacity_that_carries_half_the_heat": 2.1}, "heat_carriers_along_the_worst_direction": {"median_speed_km_per_s": 0.86, "median_lifetime_ps": 15, "percent_of_heat_capacity_that_carries_half_the_heat": 1.2}, "frequency_below_which_heat_is_carried_cm-1": {"50%": 43, "90%": 109}, "percent_of_heat_by_frequency_cm-1": {"0 to 20": 18, "20 to 40": 28, "40 to 60": 20, "60 to 80": 15, "80 to 100": 5, "100 to 120": 4, "120 to 140": 2, "140 to 160": 2, "over 160": 4}, "percent_of_heat_by_branch": {"1": 23, "2": 19, "3": 25, "4": 3, "5": 6, "6": 6, "7 to 18": 18}, "modes_that_carry_the_most_heat": [{"branch": 3, "at": "q = (1/17, 0, 0)", "equivalent_wavevectors": 4, "frequency_cm-1": 16, "speed_km_per_s": 3.5, "lifetime_ps": 150, "percent_of_heat": 4.5}, {"branch": 3, "at": "q = (1/17, 0, 1/9)", "equivalent_wavevectors": 8, "frequency_cm-1": 19, "speed_km_per_s": 3.2, "lifetime_ps": 40, "percent_of_heat": 1.7}, {"branch": 2, "at": "q = (1/17, 0, 0)", "equivalent_wavevectors": 4, "frequency_cm-1": 11, "speed_km_per_s": 2.4, "lifetime_ps": 120, "percent_of_heat": 1.6}, {"branch": 3, "at": "q = (1/17, 1/17, 0)", "equivalent_wavevectors": 4, "frequency_cm-1": 22, "speed_km_per_s": 3.4, "lifetime_ps": 64, "percent_of_heat": 1.6}, {"branch": 3, "at": "q = (1/17, 1/17, 1/9)", "equivalent_wavevectors": 8, "frequency_cm-1": 25, "speed_km_per_s": 3.2, "lifetime_ps": 41, "percent_of_heat": 1.6}, {"branch": 3, "at": "q = (0, 0, 1/9)", "equivalent_wavevectors": 2, "frequency_cm-1": 10, "speed_km_per_s": 2.3, "lifetime_ps": 250, "percent_of_heat": 1.5}, {"branch": 2, "at": "q = (1/17, 1/17, 0)", "equivalent_wavevectors": 4, "frequency_cm-1": 15, "speed_km_per_s": 2.3, "lifetime_ps": 120, "percent_of_heat": 1.3}, {"branch": 1, "at": "q = (1/17, 0, 1/9)", "equivalent_wavevectors": 8, "frequency_cm-1": 10, "speed_km_per_s": 1.5, "lifetime_ps": 130, "percent_of_heat": 1.3}], "heat_capacity_weighted_anharmonic_linewidth_percent_of_frequency": 1.2, "cubic_forces_at_classical_thermal_displacements_percent_of_harmonic": 22, "four_phonon_percent_of_heat_carrying_phonons_scattering": 10, "tunnelling_percent_of_conductivity": 1}, "ground_state": {"method": "r²SCAN+rVV10", "program": "dft", "energy_above_hull_meV_per_atom": 0, "magnetic_order": "antiferromagnetic"}, "notes_on_the_results": {"notes": ["The conductivity would be 14% higher without four-phonon scattering, and 4% lower in the relaxation-time approximation.", "Our own correction for the longest sound waves, which phono3py's mesh samples poorly, gives 7% of the conductivity.", "By the fitted force constants, the lowest optical mode at Γ is 62 cm⁻¹, moving the atoms mostly perpendicular to c, with 95% of its kinetic energy on Cs; and the lowest mode of the waves that double the cell, at Z, is 26 cm⁻¹, moving the atoms mostly perpendicular to c, with 41% of its kinetic energy on Cs, 34% on As and 26% on Mn. Under 40 cm⁻¹ the fit can be off by tens of cm⁻¹, and can hide a weak instability. A mode can be low because its atoms are heavy, so these shares needn't show which atom is held most loosely.", "A separate calculation of its harmonic spectrum, by frozen waves, found no imaginary mode at its own wavevectors."]}, "run_times": {"this_property": ["Drawing of randomly displaced supercells: 1 s on 4 vCPUs (AMD EPYC).", "r²SCAN+rVV10 single point, 58 runs (spin-polarised): from 14 s (36 atoms, 6 k-points) to 99 s (60 atoms, 18 k-points) on 16 vCPUs, summing to 26 min.", "PBEsol+U single point, 2 runs (12 atoms, spin-polarised): 12 s (32 k-points) and 17 s (144 k-points) on 4 vCPUs (AMD EPYC).", "PBEsol+U relaxation (12 atoms, 32 k-points, spin-polarised, 5 steps): 17 s on 4 vCPUs (AMD EPYC).", "PBEsol+U single point with band energies (12 atoms, 144 k-points, bands at 64 k-points, spin-polarised): 14 s on 16 vCPUs (AMD EPYC).", "PBEsol+U single point with band energies, 5 runs (12 atoms, 144 k-points, spin-polarised): from 16 s (bands at 6 k-points) to 25 s (bands at 9 k-points) on 4 vCPUs (AMD EPYC), summing to 1.9 min.", "PBEsol+U DFPT permittivity and Born charges with their ground state (12 atoms, 64 k-points, further k-points of its own for the field's response, spin-polarised): 42 s on 16 vCPUs (AMD EPYC).", "phono3py and FourPhonon, phonon Boltzmann transport with three-phonon scattering and randomly sampled four-phonon processes, after a fit of force constants to given forces (6 atoms, 2,601 three-phonon q-points): 3.0 min on 16 vCPUs (AMD EPYC).", "Together these used 8.1 vCPU-hours."]}}